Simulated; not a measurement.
{"formula": "Sr3O2(PO4)", "space_group": "Cmc2_1", "property": "Bader charges", "method": {"name": "r²SCAN, with Bader's analysis of the density", "program": "our DFT code", "known_error": "In our tests on over 100 crystals, our DFT code's and VASP's mean charges of an element differed by 0.01 e in the median, and by about 0.3 e at most, in perchlorates, where our DFT code's match a calculation with all the electrons."}, "notes": ["Sites are numbered by element in the order of the structure's list, and are given only where an element's atoms differ by 0.05 e or more.", "A Bader charge is not an oxidation state: in a salt it's usually smaller, and in an alloy it also counts how the atoms share the space.", "Our own script averages the atoms' charges, and gives any maximum of the density on a bond between two like atoms of a non-metal or metalloid to those atoms.", "The remaining notes are on the crystal's structure and ground state.", "Where the moments lie on non-metals, the gap in r²SCAN can be far narrower than a hybrid functional's.", "r²SCAN can choose the wrong magnetic order, or give one to a crystal that really has none."], "caution": "The crystal's structure or ground state is in some doubt; see the notes after the results.", "structure": {"cell": {"a": 9.858, "b": 12.393, "c": 5.258}, "sites": [["Sr", "4a", 0, 0.1047, 0], ["Sr", "8b", 0.1942, 0.3881, 0.0348], ["P", "4a", 0, 0.3037, 0.5776], ["O", "4a", 0, 0.2958, 0.284], ["O", "4a", 0, 0.4223, 0.6714], ["O", "8b", 0.1276, 0.2471, 0.688], ["O", "8b", 0.1633, 0.0084, 0.2691]], "relaxed_in": "r²SCAN", "starting_structure": "a calculated one from the Alexandria database"}, "values": {"mean_charges_e": {"Sr": 1.63, "P": 3.84, "O": -1.46}, "charges_of_unlike_sites_e": {"O1": -1.6, "O2": -1.6, "O3": -1.6, "O4": -1.16}, "mean_basin_volumes_Å3": {"Sr": 17.6, "P": 2.9, "O": 17.5}}, "ground_state": {"method": "r²SCAN", "program": "our DFT code", "energy_above_hull_meV_per_atom": 101, "magnetic_order": "antiferromagnetic"}, "notes_on_the_results": {"notes": ["The remaining notes are on the crystal's structure and ground state.", "In its magnetic order, a distortion strains the crystal by up to 0.4% and shifts atoms by up to 0.08 Å, which is averaged out in the structure that is given."]}, "run_times": {"this_property": ["Our DFT code, r²SCAN single point with Bader charges (40 atoms, 4×4×4 k-mesh, spin-polarised): 71 s on 16 vCPUs (AMD EPYC)."]}}